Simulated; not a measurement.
{"formula": "HgBiSb", "space_group": "P2_1/m", "property": "band gap", "method": {"name": "HSE06, without phonons or spin–orbit coupling, but for the values that name the coupling", "program": "dft", "known_error": "In our tests HSE06 closed several narrow gaps, of up to 0.3 eV, and an optical one of 0.75 eV. A zero can also be false where the real crystal has a lower symmetry."}, "values": {"band_gap_eV": 0.0, "band_gap_with_spin_orbit_eV": 0.0}, "structure": {"cell": {"a": 7.091, "b": 4.199, "c": 7.28, "beta": 110.83}, "sites": [["Hg", "2e", 0.0026, 0.25, 0.2771], ["Bi", "2e", 0.3626, 0.25, 0.0363], ["Sb", "2e", 0.6192, 0.25, 0.4587]], "relaxed_in": "r²SCAN+rVV10", "starting_structure": "a calculated one from the Alexandria database"}, "ground_state": {"method": "r²SCAN+rVV10", "program": "dft", "energy_above_hull_meV_per_atom": 109, "band_gap_eV": 0.0, "band_gap_with_spin_orbit_eV": 0.0, "magnetic_order": "none"}, "notes_on_the_results": {"notes": ["When HSE06 is made self-consistent with spin–orbit coupling, there is still no gap.", "The remaining notes are on the crystal's structure and ground state.", "Spin–orbit coupling takes the ground state's density of states at the Fermi level from 0.19 to 0.23 per eV per atom."]}, "run_times": {"this_property": ["HSE06 single point with band energies (6 atoms, 80 k-points, bands at 6 k-points): 26 s on 16 vCPUs (AMD EPYC).", "r²SCAN+SOC single point with band energies (6 atoms, 140 k-points, with a search for the band edges over many further k-points): 15 s on 16 vCPUs (AMD EPYC).", "HSE06+SOC single point with band energies (6 atoms, 80 k-points, bands at 4 k-points): 1.9 min on 32 vCPUs (AMD EPYC).", "r²SCAN single point, 2 runs (6 atoms): 8 s (48 k-points) and 28 s (432 k-points) on 4 vCPUs (AMD EPYC).", "r²SCAN single point with band energies (6 atoms, 240 k-points, bands at 324 k-points): 11 s on 16 vCPUs (AMD EPYC).", "Together these used 76 vCPU-minutes."]}}